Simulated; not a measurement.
{"formula": "GdS", "space_group": "Fm-3m", "property": "altermagnetism and spin splitting", "method": {"name": "r²SCAN", "program": "dft", "known_error": "Its classing of a given order agreed with a second analysis for all 137 antiferromagnets in our tests, so it is as sure as the calculated order and structure."}, "notes": ["In the calculated order, spins are opposed in half of the Gd–Gd pairs at 3.95 Å and in all at 5.59 Å. The real crystal's pattern can be another.", "The remaining notes are on the crystal's structure and ground state.", "r²SCAN can choose the wrong magnetic order in a metal."], "caution": "The crystal's structure or ground state is in some doubt; see the notes after the results.", "values": {"is_altermagnet": false, "largest_spin_moment_within_a_sphere_μB": 7.03}, "structure": {"cell": {"a": 5.59}, "sites": [["Gd", "4a", 0, 0, 0], ["S", "4b", 0.5, 0.5, 0.5]], "relaxed_in": "r²SCAN", "starting_structure": "a calculated one from the Materials Project"}, "ground_state": {"method": "r²SCAN", "program": "dft", "energy_above_hull_meV_per_atom": 0, "magnetic_order": "antiferromagnetic"}, "notes_on_the_results": {"notes": ["It isn't an altermagnet, since a translation takes one spin's atoms to the other's, which makes the two spins' bands the same at every k-point. None of the orders that were searched is one.", "The remaining notes are on the crystal's structure and ground state.", "In its magnetic order, a distortion strains the crystal by up to 0.2%, which is averaged out in the structure that is given."]}}